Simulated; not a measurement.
{"formula": "SnGeO4", "space_group": "Cmmm", "property": "surface energy and band edges", "of": {"face": "(1 1 0)", "terminations": ["O, with Ge at 0.84 Å beneath it as cut", "O, with Sn at 0.95 Å beneath it as cut"]}, "method": {"name": "r²SCAN on a slab, with HSE06 for the band edges that are marked so", "program": "dft", "known_error": "In our tests on ten faces, ionisation energies were on average 0.4 eV off in HSE06 and 0.8 in r²SCAN, and up to 1.1 and 1.7 too low (MgO), and seven faces' affinities 0.3 and 0.4 eV off on average, and up to 0.9 and 1.2; the surface energy is untested."}, "notes": ["The cut breaks 7.2 Ge–O (1.87 Å) and 7.2 Sn–O (2.07 Å) bonds per nm², for the two new faces together.", "The slab's two sides differ, so its energy and stress are their means, and any pair of numbers is in the order of the terminations.", "The slab is bare and stoichiometric. A learned potential (PET-OMat) chose its cut and starting positions, from which r²SCAN relaxed it, with its middle held. A reconstruction may have been missed.", "The values leave out spin–orbit coupling.", "The remaining notes are on the crystal's structure and ground state.", "The gap of an oxide of Zn, Cd, In or tetravalent Sn in r²SCAN is often half the real one."], "values": {"mean_surface_energy_J_per_m2": 1.28, "ionisation_energy_eV": [8.04, 8.48], "electron_affinity_eV": [6.21, 6.65], "ionisation_energy_hse06_eV": [8.95, 9.42], "electron_affinity_hse06_eV": [5.97, 6.45], "mean_tensile_surface_stress_averaged_over_directions_N_per_m": 0.2, "outer_atoms_move_out_from_slab_middle_A": [{"O": 0.1}, {"O": 0.15}]}, "structure": {"cell": {"a": 6.428, "b": 6.544, "c": 3.043}, "sites": [["Sn", "2a", 0, 0, 0], ["Ge", "2c", 0.5, 0, 0.5], ["O", "4h", 0.2085, 0, 0.5], ["O", "4i", 0, 0.3166, 0]], "relaxed_in": "r²SCAN", "starting_structure": "a calculated one from the Open Quantum Materials Database", "slab": {"atoms": 60, "thickness_A": 22.9, "surface_cell": {"a": 3.04, "b": 9.17, "gamma": 90.0}}}, "ground_state": {"method": "r²SCAN", "program": "dft", "energy_above_hull_meV_per_atom": 51, "magnetic_order": "none"}, "notes_on_the_results": {"notes": ["Relaxing doubles the face's cell."]}, "run_times": {"this_property": ["The learned potential PET-OMat, first guess at the structure, which DFT may not use (6 atoms): 9 s on 4 vCPUs (AMD EPYC).", "The learned potential PET-OMat, screening and relaxations of candidate slabs, 3 runs (at most 128 atoms): from 45 s (1 face) to 5.5 min (13 faces) on 16 vCPUs (AMD EPYC), summing to 7.0 min.", "r²SCAN single point, 5 runs (cell with vacuum): from 29 s (42 atoms, 28 k-points) to 73 s (60 atoms, 21 k-points) on 16 vCPUs, summing to 3.7 min.", "r²SCAN single point, 8 runs: from 6 s (6 atoms, 224 k-points) to 56 s (30 atoms, 28 k-points, cell with vacuum) on 4 vCPUs, summing to 3.6 min.", "r²SCAN relaxation in a fixed cell, 6 runs (cell with vacuum): from 34 s (30 atoms, 18 k-points, 3 steps) to 5.0 min (60 atoms, 12 k-points, 6 steps) on 16 vCPUs (AMD EPYC), summing to 9.9 min.", "r²SCAN single point with band energies, 3 runs (cell with vacuum): from 59 s (42 atoms, 28 k-points, bands at 28 k-points) to 3.9 min (60 atoms, 21 k-points, bands at 23 k-points) on 16 vCPUs (AMD EPYC), summing to 6.0 min.", "r²SCAN single point with band energies (6 atoms, 128 k-points, bands at 1 k-point): 2 s on 4 vCPUs (AMD EPYC).", "HSE06 single point, 4 runs: from 11 s (6 atoms, 128 k-points) to 4.1 min (36 atoms, 8 k-points, cell with vacuum) on 16 vCPUs, summing to 7.7 min.", "Together these used 9.4 vCPU-hours.", "These runs were for 3 cuts of its faces together."]}}